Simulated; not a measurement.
{"step": "MoO2F2* + Zn* → MoO2F* + ZnF*", "covered_by": "Zn*, 16 in the cell, or 14.3 a nm²", "face": "Mo(110)", "about": "Part of a network of reactions for the thermal atomic layer deposition of Mo on itself. The slab was cut from the crystal at rev-vdW-DF2's lattice (a = 3.149 Å), and is 6.7 Å thick, with its lowest 50% of atoms held. In rev-vdW-DF2's tests of this slab with Cl, CO and an adatom, a finer k-mesh than the energies' moved an energy of adsorption by up to 0.03 eV (1.5%), a wider cell (where the site was the same) by 0.02 eV (0.8%), and more held layers by 0.02 eV (0.9%), where the percentages are of those energies' mean size. ", "method": "Plane-wave PAW DFT in our DFT code. rev-vdW-DF2 made the structures and vibrations, from starts that learned potentials proposed, and r²SCAN+rVV10, optB88-vdW and RPBE are single points on those structures. optB88-vdW is close kin to rev-vdW-DF2, so their agreement shows little. RPBE has no dispersion, so it binds large fragments too weakly, to the slab and to each other. A star marks what is adsorbed. Energies are electronic, with no zero-point energy unless they say so. PET-MAD ran with D3 dispersion. The slab is Mo64, with its lowest 32 atoms held, in a cell of 1.12 nm² by 25 Å, with a dipole correction. Its k-mesh is 2×2 shifted for structures and 3×3 for energies, which are extrapolated from a Gaussian smearing of 0.2 eV. Each energy had a search for lower electronic states. rev-vdW-DF2's also tested for a magnet, and the other methods have spin only where it found one. In a bond or a structure the slab's atoms are marked (s) and the layer's (l), and z is from the slab's highest atom under the layer alone. Atoms count as bonded within 1.22 times the sum of their covalent radii plus 0.1 Å, and hollows of different stacking aren't told apart. Wavenumbers are with the slab held still, so by the reduced mass the stretch of a bond to one of its atoms is too low, by up to about half where that atom is much the lighter. The layer is held still too, so the stretch of a heavy atom's bond to one of its light atoms can be several times too low. The layer serves as the surface. Its atoms stay near their places in the lowest arrangement found in which all touch the slab, and none of the slab's moves by over about 1.8 Å. Each energy is taken against that layer alone. Whatever the equation names is added to the whole layer. Whether such a layer would form, or last at a process's temperature, isn't tested here. Each reactant and product is at its lowest found, in a cell of its own with the whole layer.", "the_layer_alone_in_rev-vdW-DF2": {"copies_by_their_bonds": {"Zn to 4 Mo": 16}, "contacts_of_bonding_length_between_copies": {"Zn–Zn": 32}}, "search": "The learned potential PET-MAD began 18 scans and 40 guesses with the bonds half made, and refined the lowest. DFT tried 4 of its lowest paths, and a lower one may exist. Moves between sites are taken to be faster than the step.", "known_errors": ["Against 15 barriers of small molecules on Ru, Rh, Ir and NiAl, derived from measurements (three are those of functionals that match molecular beams, one of them RPBE), the mean absolute error was 0.41 eV (46% of the mean size) in rev-vdW-DF2, 0.50 (55%) in r²SCAN+rVV10, 0.35 (39%) in optB88-vdW and 0.16 (18%) in RPBE. On average rev-vdW-DF2 put the 7 from the gas 0.56 eV (77%) too low, the 5 splittings on the surface 0.29 eV (31%) too low and the 3 recombinations 0.28 eV (22%) too high. In rev-vdW-DF2, 29 differences between them of over 0.2 eV (0.87 on average) were 58% off, and 86% had the right sign. So rev-vdW-DF2 missed our pass mark (0.2 eV and 25%, with differences under 50% off and 85% right in sign). RPBE met it. Trends between faces are barely tested. No measured case had a halogen, a precursor or a large ligand, or was on Mo or a silicide.", "In all 26 whole reactions that were checked against tabulated enthalpies (of metal halides, carbonyls and RuO₄), all four methods put the way from the gaseous precursor to the film too far uphill, by a mean 1.6 to 1.9 eV a molecule (47% to 57% of the mean size). Their spread doesn't show this error, and how it's shared among the steps is unknown.", "That check is of clean faces. Among spectators only two values were checked, water's binding among O on Ru and CO's barrier to burning among O on Rh (with 0.44 of a layer, against the measured 0.5), and the mean absolute error was 0.18 eV (20% of the mean size) in rev-vdW-DF2, 0.33 (37%) in r²SCAN+rVV10, 0.18 (21%) in optB88-vdW and 0.27 (30%) in RPBE. These are too few for a pass.", "A lower arrangement may exist. A fragment that is no step's reactant has seldom had such a start.", "Of 161 random states and tops on covered faces, a search twice as long from another seed found one lower by over 0.1 eV for 29 (18%), by 1.12 eV at most, and only a higher one for 25. It found one for 1 of the 2 that had none.", "In 14 random cases with no spin in the narrower cells, VASP's r²SCAN+rVV10 gave the saddles' heights over their two ends within 0.008 eV of this program's on average (1.0% of their mean size), and 0.04 eV at worst."], "outcome": "On the lowest proposed path DFT couldn't converge this step's saddle, so the barrier is only an estimate, which may be too high or too low. The top is no stationary point: DFT relaxed it with its reacting coordinates held where PET-MAD's path was highest, and with springs on any other bond within the adsorbate that was about to part. ", "top_above_the_reactants_eV": {"clean": {"r²SCAN+rVV10": 0.87, "optB88-vdW": 0.91, "RPBE": 0.66}}, "in_rev-vdW-DF2": {"apart": {"MoO2F2*": "Mo to 3 Zn; F to 1 Zn; O to 1 Zn (×2)", "Zn*": "Zn to 4 Zn"}, "at_the_top": {"bonds_to_the_slab_Å": {"Mo1–Zn(l)": [2.63, 2.88, 2.97], "F2–Zn(l)": [1.98], "O4–Zn(l)": [2.05], "Zn6–Zn(l)": [2.52, 2.64, 2.71]}, "own_bonds_Å": {"Mo1–F2": 2.32, "Mo1–F3": 1.9, "Mo1–O4": 1.78, "Mo1–O5": 1.8, "Mo1–Zn6": 2.89, "O5–Zn6": 1.96}, "bader_charge_e": -0.9, "bader_charges_e": {"Mo1": 1.91, "F2": -0.75, "F3": -0.64, "O4": -0.94, "O5": -0.95, "Zn6": 0.47}, "work_function_eV": {"the_layer_alone": 4.59, "with_it": 5.28}, "moment_of_the_cell_μB": 0.25, "wavenumbers_cm-1": "11i 48 61 72 91 106 128 168 182 204 220 284 290 343 399 586 740 780", "structure_Å": "Mo1 0.00 0.00 4.43; F2 2.03 -1.03 3.99; F3 -1.60 0.79 5.08; O4 -0.48 -1.71 4.29; O5 1.16 0.88 5.48; Zn6 2.52 1.39 4.17; Zn(l) -1.66 0.81 2.21; Zn(l) 0.95 0.84 2.12; Zn(l) -0.80 -1.88 2.27; Zn(l) 2.07 -1.90 2.22; Zn(l) 2.99 3.26 2.27; Zn(l) 3.94 0.77 2.19"}}, "notes": ["The equation's Zn* is a further atom on the whole layer, which is often bound more weakly than the layer's own, and its coverage isn't the layer's. Handing the same piece to the layer's own atoms is another step, the plain splitting."], "doubts": ["Some of these results are doubtful; see the notes after them."], "notes_on_the_results": {"doubts": ["On PET-MAD 37 of 112 starts of MoO2F2* on the clean face broke up, so it may split as it lands. Its state is only the lowest that stayed whole.", "On the clean face, the new bond has already formed in the minimum before the top. DFT didn't follow the way there, so the barrier may be too low."]}, "run_times": ["a search for a fragment's layers with the learned potential PET-MAD (89 atoms): 1,170 s on 16 vCPUs (AMD EPYC).", "anneals by molecular dynamics, and relaxations with a learned potential, and not DFT (80 atoms): 114 s on one shared H100.", "relaxations with a learned potential, and not DFT (80 atoms): 1 s on one shared H100.", "rev-vdW-DF2 relaxation of a slab in our DFT code, 2 runs (80 atoms): 41 to 78 s each on 16 vCPUs (AMD EPYC, Intel Xeon).", "rev-vdW-DF2 single point on a slab in our DFT code, with a search for lower electronic states, 4 runs (80 to 86 atoms): 25 to 2,271 s each on 16 vCPUs (AMD EPYC, Intel Xeon).", "a search for a fragment's poses with the learned potential PET-MAD (85 atoms): 991 s on 16 vCPUs (AMD EPYC).", "a search for a step's saddles with the learned potential PET-MAD (86 atoms): 1,166 s on 16 vCPUs (AMD EPYC).", "rev-vdW-DF2 search for a saddle and its ends in our DFT code, with the learned potential PET-MAD choosing the steps (86 atoms): 7,603 s on 16 vCPUs (Intel Xeon).", "r²SCAN+rVV10 single point on a slab in our DFT code, with a search for lower electronic states, 2 runs (80 to 86 atoms): 216 to 689 s each on 16 vCPUs (AMD EPYC).", "optB88-vdW single point on a slab in our DFT code, with a search for lower electronic states, 2 runs (80 to 86 atoms): 76 to 2,044 s each on 16 vCPUs (AMD EPYC, Intel Xeon).", "RPBE single point on a slab in our DFT code, with a search for lower electronic states, 2 runs (80 to 86 atoms): 56 to 810 s each on 16 vCPUs (AMD EPYC, Intel Xeon).", "rev-vdW-DF2 force constants of an adsorbate by finite differences in our DFT code (86 atoms): 2,616 s on 16 vCPUs (AMD EPYC)."]}